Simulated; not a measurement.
{"series": "Binding of L, with a charge of −2, to give Pt(II) with 1 × L, at a net charge of 0", "what_changes": "the ligand L", "about": "These values are gathered from the members' own records, and the series may have further members that aren't given here. A pair of members is compared in the methods that have both. The methods disagree on it if two put it in opposite orders, each by more than any stated margin, and it's otherwise too close to tell if one is within that margin. Signs are counted likewise. A percentage is null where the mean size is within the margin. Agreement between methods doesn't show that they're right.", "quantities": [{"quantity": "log₁₀ K of binding, with 12 outer waters", "methods_and_checks": ["Single points in def2-TZVPD and SMD water, with any CCSD(T) in a local approximation (DLPNO) and near its basis limit, on B3LYP-D4's structures and vibrations of the lowest forms that a learned potential proposed, at 25 °C. Any CCSD(T) has ωB97M-V's outer waters. All methods share their arrangements, which scatter by about 6 kJ/mol a solute, so small differences between members may be chance. Against 553 binding constants that were measured, or follow from measured constants, ωB97M-V's values with 12 outer waters were 2.5 powers of ten off on average (50% of their mean size), with a mean error of +1.8. The other methods' average misses were: PBE0-D3(BJ) 3.3, r²SCAN-D4 2.9, CCSD(T) 2.5 (on 131). Between like-charged cases that differ only in the ion or the ligand, the 2741 changes were off by 67% of their measured mean size, and 92% of the 1754 of a power of ten or more had the right sign. Within one oxidation state, the 2708 changes were off by 67% of their measured mean size, and 92% of the 1736 of a power of ten or more had the right sign. The check of ωB97M-V, whose marks were 2 powers of ten, 50% and 85%, was missed."], "members": [{"member": "malonate, as C₃H₂O₄²⁻", "note": "[Pt(H₂O)₄]²⁺ + C₃H₂O₄²⁻ ⇌ [Pt(C₃H₂O₄)(H₂O)₂] + 2 H₂O. Its record lists a doubt.", "ωB97M-V": 9.9, "PBE0-D3(BJ)": 11.0, "r²SCAN-D4": 11.0, "CCSD(T)": 13.0}, {"member": "oxalate, as C₂O₄²⁻", "note": "[Pt(H₂O)₄]²⁺ + C₂O₄²⁻ ⇌ [Pt(C₂O₄)(H₂O)₂] + 2 H₂O.", "ωB97M-V": 10.2, "PBE0-D3(BJ)": 11.2, "r²SCAN-D4": 11.0, "CCSD(T)": 13.9}, {"member": "sulfate, as SO₄²⁻", "note": "[Pt(H₂O)₄]²⁺ + SO₄²⁻ ⇌ [Pt(SO₄)(H₂O)₃] + H₂O.", "ωB97M-V": 3.8, "PBE0-D3(BJ)": 5.1, "r²SCAN-D4": 4.4, "CCSD(T)": 5.9}], "agreement": {"margin": 0.5, "all methods": {"on_each_member's_sign": {"agree": 3, "disagree": 0}, "on_each_pair's_order": {"agree": 2, "disagree": 0, "too_close_to_tell": 1}}, "PBE0-D3(BJ) against ωB97M-V": {"on_each_member's_sign": {"agree": 3, "disagree": 0}, "on_each_pair's_order": {"agree": 2, "disagree": 0, "too_close_to_tell": 1}, "mean_difference": 1.13, "mean_absolute_difference_as_percent_of_the_mean_size": 14.2, "mean_absolute_difference_in_changes_between_members_as_percent_of_their_mean_size": 4.7}, "r²SCAN-D4 against ωB97M-V": {"on_each_member's_sign": {"agree": 3, "disagree": 0}, "on_each_pair's_order": {"agree": 2, "disagree": 0, "too_close_to_tell": 1}, "mean_difference": 0.833, "mean_absolute_difference_as_percent_of_the_mean_size": 10.5, "mean_absolute_difference_in_changes_between_members_as_percent_of_their_mean_size": 7.8}, "CCSD(T) against ωB97M-V": {"on_each_member's_sign": {"agree": 3, "disagree": 0}, "on_each_pair's_order": {"agree": 2, "disagree": 0, "too_close_to_tell": 1}, "mean_difference": 2.97, "mean_absolute_difference_as_percent_of_the_mean_size": 37.2, "mean_absolute_difference_in_changes_between_members_as_percent_of_their_mean_size": 25.0}}}, {"quantity": "log₁₀ K of binding, with no outer waters", "methods_and_checks": ["Single points in def2-TZVPD and SMD water, with any CCSD(T) in a local approximation (DLPNO) and near its basis limit, on B3LYP-D4's structures and vibrations of the lowest forms that a learned potential proposed, at 25 °C. Each species' form was chosen by ωB97M-V, allowing for outer waters, and so needn't be its lowest without them, or in another method. Against 553 binding constants that were measured, or follow from measured constants, ωB97M-V's values with no outer waters were 9.3 powers of ten off on average (185% of their mean size), with a mean error of +9.3. The other methods' average misses were: PBE0-D3(BJ) 10.0, r²SCAN-D4 10.1, LC-ωPBE-D3(BJ) 10.4, CCSD(T) 9.1 (on 188). Between like-charged cases that differ only in the ion or the ligand, the 2741 changes were off by 121% of their measured mean size, and 93% of the 1754 of a power of ten or more had the right sign. Within one oxidation state, the 2708 changes were off by 120% of their measured mean size, and 93% of the 1736 of a power of ten or more had the right sign. The check of ωB97M-V, whose marks were 2 powers of ten, 50% and 85%, was missed."], "members": [{"member": "malonate, as C₃H₂O₄²⁻", "note": "[Pt(H₂O)₄]²⁺ + C₃H₂O₄²⁻ ⇌ [Pt(C₃H₂O₄)(H₂O)₂] + 2 H₂O. Its record lists a doubt.", "ωB97M-V": 25.9, "PBE0-D3(BJ)": 27.4, "r²SCAN-D4": 28.7, "LC-ωPBE-D3(BJ)": 26.5, "CCSD(T)": 29.0}, {"member": "oxalate, as C₂O₄²⁻", "note": "[Pt(H₂O)₄]²⁺ + C₂O₄²⁻ ⇌ [Pt(C₂O₄)(H₂O)₂] + 2 H₂O.", "ωB97M-V": 24.1, "PBE0-D3(BJ)": 25.1, "r²SCAN-D4": 26.6, "LC-ωPBE-D3(BJ)": 24.4, "CCSD(T)": 27.9}, {"member": "sulfate, as SO₄²⁻", "note": "[Pt(H₂O)₄]²⁺ + SO₄²⁻ ⇌ [Pt(SO₄)(H₂O)₃] + H₂O.", "ωB97M-V": 15.4, "PBE0-D3(BJ)": 16.9, "r²SCAN-D4": 18.2, "LC-ωPBE-D3(BJ)": 15.5, "CCSD(T)": 17.6}], "agreement": {"margin": 0.5, "all methods": {"on_each_member's_sign": {"agree": 3, "disagree": 0}, "on_each_pair's_order": {"agree": 3, "disagree": 0}}, "PBE0-D3(BJ) against ωB97M-V": {"on_each_member's_sign": {"agree": 3, "disagree": 0}, "on_each_pair's_order": {"agree": 3, "disagree": 0}, "mean_difference": 1.33, "mean_absolute_difference_as_percent_of_the_mean_size": 6.1, "mean_absolute_difference_in_changes_between_members_as_percent_of_their_mean_size": 4.8}, "r²SCAN-D4 against ωB97M-V": {"on_each_member's_sign": {"agree": 3, "disagree": 0}, "on_each_pair's_order": {"agree": 3, "disagree": 0}, "mean_difference": 2.7, "mean_absolute_difference_as_percent_of_the_mean_size": 12.4, "mean_absolute_difference_in_changes_between_members_as_percent_of_their_mean_size": 2.9}, "LC-ωPBE-D3(BJ) against ωB97M-V": {"on_each_member's_sign": {"agree": 3, "disagree": 0}, "on_each_pair's_order": {"agree": 3, "disagree": 0}, "mean_difference": 0.333, "mean_absolute_difference_as_percent_of_the_mean_size": 1.5, "mean_absolute_difference_in_changes_between_members_as_percent_of_their_mean_size": 4.8}, "CCSD(T) against ωB97M-V": {"on_each_member's_sign": {"agree": 3, "disagree": 0}, "on_each_pair's_order": {"agree": 3, "disagree": 0}, "mean_difference": 3.03, "mean_absolute_difference_as_percent_of_the_mean_size": 13.9, "mean_absolute_difference_in_changes_between_members_as_percent_of_their_mean_size": 15.2}}}, {"quantity": "the product's shortest bond from the centre to that ligand, in Å", "methods_and_checks": ["B3LYP-D4 in C-PCM water, with no outer waters. Each species' form was chosen by ωB97M-V, allowing for outer waters, and so needn't be its lowest without them, or in another method."], "members": [{"member": "malonate, as C₃H₂O₄²⁻", "note": "In [Pt(C₃H₂O₄)(H₂O)₂].", "B3LYP-D4": 1.994}, {"member": "oxalate, as C₂O₄²⁻", "note": "In [Pt(C₂O₄)(H₂O)₂].", "B3LYP-D4": 2.002}, {"member": "sulfate, as SO₄²⁻", "note": "In [Pt(SO₄)(H₂O)₃].", "B3LYP-D4": 2.007}]}]}